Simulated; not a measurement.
{"formula": "Sr2LaF8", "space_group": "Immm", "property": "lattice thermal conductivity", "of": {"temperature_K": 600}, "method": {"name": "the phonons' Boltzmann equation with three-phonon, four-phonon and isotope scattering but none by spins, and wave-like tunnelling between branches, on forces from r²SCAN", "program": "The DFT code, phono3py 4.13 and FourPhonon 1.3, with our own scripts for the force constants", "known_error": "In our tests near 300 K, some in PBEsol, crystals that were too anharmonic for this method or had imaginary modes came out at 0.3 to 4 times the measured value."}, "notes": ["The crystal is taken as perfectly ordered, and any mixing of its elements on one kind of site, as in a solid solution, would usually lower the conductivity, and greatly if their masses differ widely.", "The forces are those of the ferromagnetic state that was calculated, at 0 K. Heat that the spins carry is left out, and so is their scattering of phonons. That scattering would lower the lattice's part, above all where the spins are disordered. In our test at 300 K, MnF₂, MnO and MnTe, and NiO and Fe₂O₃ with a U, came out at 0.7 to 1.4 times their measured conductivities, but Cr₂O₃ at 3.4 times.", "An element's sites are numbered in the order in which the structure lists them.", "Wavevectors q are in the reciprocal axes of the conventional cell.", "The remaining notes are on the crystal's structure and ground state.", "Where the moments lie on non-metals, the gap in r²SCAN can be far narrower than a hybrid functional's.", "r²SCAN can choose the wrong magnetic order, or give one to a crystal that really has none."], "caution": "Some of these results are doubtful; see the notes after them.", "structure": {"cell": {"a": 4.076, "b": 6.133, "c": 12.227}, "sites": [["Sr", "4i", 0, 0, 0.3119], ["La", "2a", 0, 0, 0], ["F", "4h", 0, 0.164, 0.5], ["F", "4j", 0.5, 0, 0.1148], ["F", "8l", 0, 0.2655, 0.1575]], "relaxed_in": "r²SCAN", "starting_structure": "a calculated one from the Alexandria database"}, "values": {"conductivity_W_per_m_K": null}, "ground_state": {"method": "r²SCAN", "program": "dft", "energy_above_hull_meV_per_atom": 57, "magnetic_order": "ferromagnetic", "kind_of_order_is_decided_in_this_method": false}, "notes_on_the_results": {"notes": ["The conductivity isn't settled, since in displacements as large as thermal motion's at 600 K the cubic forces are 37.2% of the harmonic ones, and we trust force constants of the lattice at rest only up to 30%. The fitted force constants give no imaginary phonon.", "Its phonons' widths are on average 19.8% of their frequencies, counting none as over 100%, where we trust this perturbation theory only up to 8%. The solution itself came to 1.20 W/(m K), as a mean over directions. That and the figures below may be far off, and count as no values. In our tests, crystals that were too anharmonic mostly came out at 0.4 to 0.9 times their measured conductivities, but CuI at 4 times. The force constants were fitted to the forces in 124 randomly displaced supercells, with Born charges found by perturbation theory with PBEsol, on the crystal as relaxed in that.", "By direction, the solution came to 1.32 W/(m K) along a, 1.28 along b and 1.00 along c.", "The heat capacity is 2.91 MJ/(m³ K). In displacements as large as classical thermal motion's, the cubic forces are 37% of the harmonic ones. The strongest bonds set that figure, which says little of a loosely held atom. Over all the modes, most of which carry little heat, the phonons' widths are on average 19.8% of their frequencies. Four-phonon collisions make 19% of the scattering of those that carry the heat.", "Half of the heat is carried by phonons below 50 cm⁻¹, and nine tenths below 218, in a spectrum that reaches 406. Half is carried by free paths of over 3.8 nm, in modes that hold 0.72% of the heat capacity. Half is carried by phonons that are faster than 2.4 km/s, and half by those that live longer than 1.5 ps. These medians follow whichever modes still carry the heat, so more scattering can raise them.", "By frequency, in steps of 50 cm⁻¹ from zero, the shares of the heat are 50, 25, 10, 4, 4 and 4%, with 4% above 300. By branch, counted from the lowest at each wavevector, the first 6 carry 25, 23, 21, 3, 2 and 4%, and the other 27 together 23%.", "These are the 8 modes with the largest shares of the heat on this mesh of 910 wavevectors, each with its number of equivalent wavevectors, its frequency, speed and lifetime, and their joint share: branch 3 at q = (1/13, 0, 0), ×2, 35 cm⁻¹, 5.4 km/s, 6.2 ps, 3.2%; branch 3 at q = (1/13, 0, 1/5), ×4, 38 cm⁻¹, 4.7 km/s, 4.7 ps, 3.1%; branch 3 at q = (0, 0, 1/5), ×2, 27 cm⁻¹, 4.8 km/s, 7.6 ps, 2.5%; branch 1 at q = (0, 0, 1/5), ×2, 12 cm⁻¹, 2.1 km/s, 39 ps, 2.4%; branch 3 at q = (0, 1/7, 0), ×2, 36 cm⁻¹, 4.5 km/s, 4.6 ps, 2.1%; branch 2 at q = (1/13, 0, 1/5), ×4, 26 cm⁻¹, 3.4 km/s, 5.4 ps, 1.9%; branch 1 at q = (1/13, 0, 0), ×2, 12 cm⁻¹, 1.9 km/s, 26 ps, 1.7%; branch 3 at q = (0, 1/7, 1/5), ×4, 44 cm⁻¹, 4.4 km/s, 2.5 ps, 1.7%. The modes nearest Γ also stand for the longer waves that the mesh misses, so their shares, and those of the lowest frequencies, depend on the mesh. The four-phonon rates are sampled at random, so the lifetime and share of a mode that is scattered mostly that way can be far off.", "It would be 12% higher without four-phonon scattering, the same with one isotope of each element, and the same by relaxation times. Tunnelling between modes gives 52% of it, or 0.62 W/(m K), which is left out of the shares of the heat above. Our own correction for the longest sound waves, which phono3py's mesh samples poorly, gives 6% of the conductivity. In grains of 100 nm, whose walls scatter every phonon, it is 1.14 W/(m K), or 95% as much. That includes 0.62 W/(m K) of tunnelling, which was calculated again with the walls' scattering added to the modes' widths. Of the heat in those grains, tunnelling aside, half is carried below 54 cm⁻¹ and nine tenths below 235, and the lowest three branches carry 66%. With tunnelling, the conductivity within such a grain is 1.26 W/(m K) along a, 1.24 along b and 0.94 along c. Tunnelling isn't calculated again for the mean values without four-phonon scattering and with one isotope of each element, but is held at 0.62 W/(m K).", "By the fitted force constants, the lowest optical mode at Γ is 81 cm⁻¹, moving the atoms mostly along a, with 58% of its kinetic energy on La, 22% on F (18% on F1) and 20% on Sr; and the lowest mode of the waves that double the cell, at q = (1/2, 1/2, 0), is 30 cm⁻¹, with 50% of its kinetic energy on La and 47% on F (37% on F1). Under 40 cm⁻¹ the fit can be off by tens of cm⁻¹, and can hide a weak instability. A mode can be low because its atoms are heavy, so these shares needn't show which atom is held most loosely.", "At 600 K its phonons are strongly damped. Heat then also shifts their frequencies, which is left out, and can change the value by a third or more.", "A separate calculation of its harmonic spectrum, by frozen waves, found no imaginary mode at its own wavevectors.", "The remaining notes are on the crystal's structure and ground state.", "The magnetic order is undecided, since the lowest states are too close to rank with confidence."]}, "run_times": {"this_property": ["Drawing of randomly displaced supercells: 1 s on 4 vCPUs (Intel Xeon).", "r²SCAN single point, 130 runs (spin-polarised): from 6 s (33 atoms, 12 k-points) to 50 s (55 atoms, 32 k-points) on 16 vCPUs, summing to 38 min.", "PBEsol single point, 3 runs (11 atoms, spin-polarised): from 6 s (72 k-points) to 15 s (360 k-points) on 4 vCPUs (Intel Xeon), summing to 34 s.", "PBEsol relaxation (11 atoms, 128 k-points, spin-polarised, 7 steps): 10 s on 16 vCPUs (Intel Xeon).", "PBEsol single point with band energies (11 atoms, 243 k-points, bands at 166 k-points, spin-polarised): 18 s on 16 vCPUs (Intel Xeon).", "PBEsol single point with band energies (11 atoms, 243 k-points, bands at 21 k-points, spin-polarised): 19 s on 4 vCPUs (Intel Xeon).", "PBEsol DFPT permittivity and Born charges with their ground state (11 atoms, 243 k-points, further k-points of its own for the field's response, spin-polarised): 68 s on 16 vCPUs (Intel Xeon).", "phono3py and FourPhonon, phonon Boltzmann transport with three-phonon scattering and randomly sampled four-phonon processes, after a fit of force constants to given forces (11 atoms, 910 three-phonon q-points): 3.9 min on 16 vCPUs (AMD EPYC).", "Together these used 12 vCPU-hours."]}}